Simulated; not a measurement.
{"formula": "NaTl3Fe2Cl8", "space_group": "C2", "property": "refractive index and optical absorption", "method": {"name": "r²SCAN+U+rVV10 by independent particles, moved to HSE06's gap, without excitons, local fields, phonons or spin–orbit coupling", "program": "dft", "known_error": "We have no test on magnets, and in our tests on 54 other crystals with direct gaps over 1.2 eV, it missed the refractive index measured below the gap by 3% on average."}, "notes": ["In a magnet one shift for all transitions is crude, and those within an ion's own shell, which colour many such crystals, are missing. If p, d or f levels of Tl form a band edge, spin–orbit coupling mixes them, which can brighten a weak or forbidden transition, though not one that parity forbids, and can shrink the spread between polarisations.", "The onsets share the error of HSE06's gap. In our tests on 44 magnetic insulators of 3d metals, HSE06 missed the measured gap, mostly an edge of absorption, by 0.7 eV on average, and was usually too wide.", "The remaining notes are on the crystal's structure and ground state.", "In our tests on five chlorides and bromides, the gap in r²SCAN with a U was up to 1.5 eV too narrow.", "r²SCAN+U+rVV10 can choose the wrong magnetic order, or give one to a crystal that really has none.", "With a U, an order of the d orbitals can distort a crystal far more than it really does."], "structure": {"cell": {"a": 12.48, "b": 7.013, "c": 8.863, "beta": 90.07}, "sites": [["Na", "2a", 0, 0, 0], ["Tl", "2b", 0, 0.0521, 0.5], ["Tl", "4c", 0.1668, 0.4994, 0.1168], ["Fe", "4c", 0.1702, 0.5071, 0.687], ["Cl", "4c", 0.0605, 0.2838, 0.8142], ["Cl", "4c", 0.1003, 0.7797, 0.7906], ["Cl", "4c", 0.1671, 0.961, 0.1881], ["Cl", "4c", 0.1765, 0.3782, 0.4517]], "relaxed_in": "r²SCAN+U+rVV10 (U = 2.5 eV on Fe)", "starting_structure": "a calculated one from the Alexandria database"}, "values": {"refractive_index_at_long_wavelengths": 1.87, "electronic_permittivity": 3.49, "refractive_index_at_589_nm": 1.92, "refractive_index_at_589_nm_by_polarisation": {"nearly perpendicular to the bc plane": 1.89, "along b": 1.91, "at 5° from c": 1.95}, "birefringence_at_long_wavelengths": 0.054, "birefringence_at_589_nm": 0.061, "abbe_number": 26, "onset_of_direct_absorption_at_1_per_μm_eV": 3.77, "onset_above_band_gap_eV": 0.01, "onset_of_direct_absorption_at_10_per_μm_eV": 5.17, "direct_absorption_at_589_nm_per_μm": 0, "efficiency_of_an_ideal_solar_cell_0.5_μm_thick_by_direct_absorption_percent": 0.3}, "ground_state": {"method": "r²SCAN+U+rVV10", "program": "dft", "energy_above_hull_meV_per_atom": 66, "magnetic_order": "antiferromagnetic"}, "notes_on_the_results": {"notes": ["Every transition is moved up by 0.68 eV, which makes the least direct gap 3.76 eV, as in HSE06. That is also its band gap.", "The transition across r²SCAN+U+rVV10's least direct gap is weak: its Kane energy 2|p|²/m is 0.01 eV, as a mean over polarisations. The first transition at that point whose mean Kane energy is 1 eV or more lies 1.85 eV higher.", "Some polarisation reaches 1 per μm at 3.76 eV, and each has done so by 4.19 eV. But they don't all reach it at once until 4.64 eV.", "Up to 11 eV, the mean ε₂, smoothed by 0.1 eV, has a peak of 5.7 at 7.1 eV.", "The remaining notes are on the crystal's structure and ground state.", "The crystal's relaxation began in space group P-3m1 with 14 atoms in the primitive cell, and didn't keep that symmetry."]}, "run_times": {"this_property": ["HSE06 single point with band energies (28 atoms, 12 k-points, bands at 7 k-points, spin-polarised): 76 s on 32 vCPUs (AMD EPYC).", "r²SCAN+U+rVV10 single point with independent-particle optics (28 atoms, 60 k-points, 294 bands, k·p interpolation between the k-points, spin-polarised): 4.9 min on 16 vCPUs (Intel Xeon).", "r²SCAN+U+rVV10 single point with independent-particle optics (28 atoms, 60 k-points, 1 k-point for the optics, 79 empty bands, spin-polarised): 5.7 min on 16 vCPUs (Intel Xeon).", "Together these used 3.5 vCPU-hours."]}}